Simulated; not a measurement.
{"formula": "Zr2VNi4As4", "space_group": "Pm", "property": "magnetic ground state among collinear orders", "method": {"name": "r²SCAN", "program": "dft", "known_error": "On metals of V to Ni other than oxides and halides in our tests, it told rightly whether a magnet has a net moment or is an antiferromagnet in 82 of 96, made strong magnets' net moments 14% too large on average, and gave moments to 13 of 22 that have no magnetic order. Its competing phases and elements may have used any of our builds. Put on one zero, their energies agreed within 0.13 meV per atom in nine of ten, but about one magnetic run in fifty ended in another state."}, "notes": ["The moments are spins alone, and a site's is that within a sphere whose radius is about 0.4 of its atom's shortest bond.", "A label such as Ni1 counts that element's sites, in the structure's order.", "The polarisation is averaged over about 0.1 eV.", "Moments that are too large can reverse the polarisation's sign, as they do in iron.", "In our tests r²SCAN made most magnetic metals' net moments too large, a few by over half. A weak moment can be several times too large, and even a large one may not be real."], "caution": "Some of these results are doubtful; see the notes after them.", "structure": {"cell": {"a": 6.216, "b": 3.788, "c": 7.158, "beta": 90.2}, "sites": [["Zr", "1a", 0, 0, 0], ["Zr", "1b", 0.0624, 0.5, 0.6184], ["V", "1a", 0.5107, 0, 0.1277], ["Ni", "1a", 0.386, 0, 0.7461], ["Ni", "1a", 0.9035, 0, 0.3678], ["Ni", "1b", 0.1682, 0.5, 0.2499], ["Ni", "1b", 0.6811, 0.5, 0.8721], ["As", "1a", 0.3018, 0, 0.4202], ["As", "1a", 0.7533, 0, 0.6771], ["As", "1b", 0.3094, 0.5, 0.939], ["As", "1b", 0.7665, 0.5, 0.2081]], "relaxed_in": "r²SCAN", "starting_structure": "a calculated one from the Open Quantum Materials Database"}, "values": {"magnetic_order": "ferromagnetic", "kind_of_order_is_decided_in_this_method": false, "net_moment_μB_per_formula_unit": 1.17, "magnetisation_T": 0.081, "site_moments_μB": {"V": 1.5, "Ni1": -0.08, "Ni2": -0.1, "Ni3": -0.15, "Ni4": -0.07, "As1": -0.05, "As4": -0.05}, "spin_polarisation_at_fermi_level_percent": 62, "list_of_orders": [{"order": "parallel spins", "energy_meV_per_magnetic_atom": 0}, {"order": "spins opposed in none of the V–V pairs at 3.79 Å, none at 6.22 Å and all at 7.16 Å", "energy_meV_per_magnetic_atom": 1.4}, {"order": "spins opposed in none of the V–V pairs at 3.79 Å, half at 6.22 Å and none at 7.16 Å", "energy_meV_per_magnetic_atom": 8.3}, {"order": "spins opposed in none of the V–V pairs at 3.79 Å, all at 6.22 Å and none at 7.16 Å", "energy_meV_per_magnetic_atom": 16.1}, {"order": "spins opposed in all of the V–V pairs at 3.79 Å, none at 6.22 Å and none at 7.16 Å", "energy_meV_per_magnetic_atom": 47}]}, "ground_state": {"method": "r²SCAN", "program": "dft", "energy_above_hull_meV_per_atom": 34}, "notes_on_the_results": {"notes": ["By their coarse meshes of k-points, the list's energies can be several meV off.", "The magnetic order is undecided, since the lowest states are too close to rank with confidence. One of them has opposed spins and no net moment, and the values are for another.", "This is the lowest state found from ten collinear starts. The list's distances and energies, per V, are from rougher runs with fewer k-points, on the structure relaxed from parallel spins. With the full k-points, and relaxed only where that promised a gain, the best other state lies 1.7 meV per V higher. The list leaves out further states, from +18.8 up."]}}